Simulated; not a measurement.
{"formula": "BaSn2O3", "space_group": "C2", "property": "electronic permittivity and Born charges", "method": {"name": "HSE06 perturbation theory, with the ions held, on the structure from r²SCAN", "program": "dft", "known_error": "In our tests of HSE06 on 19 crystals without moments, the electronic permittivity was typically 2% from the measured one, and at worst 35% too low."}, "notes": ["The indices and the reflectance, at normal incidence, hold well below the gap and above the vibrations, and the polarisability is by Clausius and Mossotti's relation. A single permittivity is a mean over directions, and the single index and the reflectance follow from the mean electronic permittivity. The principal indices are listed lowest first, and the birefringence is their spread.", "Tensors have x along a and y in the plane of a and b, and a Born tensor is that of the atom at its site's listed position, with a row for each direction of the field. An element's sites are numbered in the structure's order.", "The structure's stability wasn't tested in HSE06.", "The values leave out spin–orbit coupling.", "The remaining notes are on the crystal's structure and ground state.", "The gap in r²SCAN is typically 20 to 30% too narrow, by our tests."], "caution": "The crystal's structure or ground state is in some doubt; see the notes after the results.", "structure": {"cell": {"a": 10.731, "b": 5.851, "c": 8.148, "beta": 92.01}, "sites": [["Ba", "2a", 0, 0, 0], ["Ba", "2b", 0, -0.0066, 0.5], ["Sn", "4c", 0.1772, 0.5013, 0.7225], ["Sn", "4c", 0.1781, 0.4699, 0.1982], ["O", "4c", 0.1396, 0.8496, 0.7587], ["O", "4c", 0.1401, 0.1289, 0.2627], ["O", "4c", 0.163, 0.3767, 0.9549]], "relaxed_in": "r²SCAN", "starting_structure": "a calculated one from the Open Quantum Materials Database"}, "values": {"electronic_permittivity": 4.78, "refractive_index": 2.19, "principal_refractive_indices": [2.167, 2.181, 2.208], "birefringence": 0.041, "reflectance_below_the_gap": 0.138, "electronic_polarisability_Å3_per_formula_unit": 17.0, "electronic_permittivity_tensor": [[4.72, 0, 0.07], [0, 4.76, 0], [0.07, 0, 4.85]], "born_charges_e": [{"site": "Ba1", "mean": 2.73, "tensor": [[3.13, 0, 0.08], [0, 2.5, 0], [0.03, 0, 2.55]]}, {"site": "Ba2", "mean": 2.98, "tensor": [[3.02, 0, -0.08], [0, 2.3, 0], [-0.12, 0, 3.62]]}, {"site": "Sn1", "mean": 2.19, "tensor": [[1.85, 0.34, 0.09], [0.44, 2.74, -0.11], [-0.06, -0.26, 1.97]]}, {"site": "Sn2", "mean": 2.22, "tensor": [[1.56, -0.34, -0.01], [-0.48, 2.62, -0.16], [0, 0.11, 2.48]]}, {"site": "O1", "mean": -2.37, "tensor": [[-2.58, -0.21, -0.05], [-0.24, -3.01, -0.45], [-0.34, -0.09, -1.53]]}, {"site": "O2", "mean": -2.45, "tensor": [[-2.62, 0.15, -0.14], [0.34, -3.0, 0.35], [0.21, 0.4, -1.74]]}, {"site": "O3", "mean": -2.43, "tensor": [[-1.28, -0.05, 0.11], [0.07, -1.75, 0.21], [0.23, -0.36, -4.27]]}]}, "ground_state": {"method": "r²SCAN", "program": "dft", "energy_above_hull_meV_per_atom": 92, "magnetic_order": "none"}, "notes_on_the_results": {"notes": ["The remaining notes are on the crystal's structure and ground state.", "Another structure of this formula, one from OQMD in space group C2/c, lies 8 meV per atom below the crystal."]}, "run_times": {"this_property": ["HSE06 single point (12 atoms, 18 k-points): 14 s on 16 vCPUs (AMD EPYC).", "HSE06 DFPT permittivity and Born charges with their ground state (12 atoms, 18 k-points, further k-points of its own for the field's response): 4.2 min on 16 vCPUs (AMD EPYC).", "Together these used 71 vCPU-minutes."]}}